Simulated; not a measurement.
{"formula": "SbN2Se2", "space_group": "C2/m", "property": "Bader charges", "method": {"name": "r²SCAN+rVV10, with Bader's analysis of the density", "program": "our DFT code", "known_error": "In our tests on over 100 crystals, our DFT code's and VASP's mean charges of an element differed by 0.01 e in the median, and by about 0.3 e at most, in perchlorates, where our DFT code's match a calculation with all the electrons."}, "notes": ["A Bader charge is not an oxidation state: in a salt it's usually smaller, and in an alloy it also counts how the atoms share the space.", "Our own script averages the atoms' charges, and gives any maximum of the density on a bond between two like atoms of a non-metal or metalloid to those atoms.", "Electrons between the atoms, as in an electride, count as an atom's unless the density has a maximum there.", "The values leave out spin–orbit coupling."], "values": {"mean_charges_e": {"Sb": 1.12, "N": -0.01, "Se": -0.55}, "mean_basin_volumes_Å3": {"Sb": 19.4, "N": 19.3, "Se": 33.3}}, "structure": {"cell": {"a": 6.636, "b": 3.824, "c": 9.994, "beta": 82.52}, "sites": [["Sb", "2a", 0, 0, 0], ["N", "4i", 0.0557, 0, 0.5359], ["Se", "4i", 0.3661, 0, 0.8322]], "relaxed_in": "r²SCAN+rVV10", "starting_structure": "a calculated one from the Alexandria database"}, "ground_state": {"method": "r²SCAN+rVV10", "program": "our DFT code", "energy_above_hull_meV_per_atom": 59, "magnetic_order": "none"}, "run_times": {"this_property": ["Our DFT code, r²SCAN+rVV10 single point with Bader charges (5 atoms, 676 k-points): 6 s on 16 vCPUs (Intel Xeon)."]}}